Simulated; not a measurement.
{"material": "RhSn₂ on β-Ga₂O₃(100)", "family": "contacts to zinc oxide and gallium oxide", "design": {"semiconductor": "beta-Ga2O3", "face": "(100)", "contact": "RhSn2"}, "name": "RhSn₂ on β-Ga₂O₃(100)", "semiconductor": "beta-Ga2O3", "semiconductor_face": "(100)", "contact": "RhSn2", "contact_structure": "relaxed from COD 1523795", "contact_space_group": "I4/mcm", "spin": "none, so any magnetic order is left out", "terminating_element": null, "segregated_element": null, "method": "Periodic cells of alternating semiconductor and contact, each with two interfaces and its own orientation of the contact, which takes the strain. The learned potential PET-MAD chose each cell's endings and arrangement. The DFT code then relaxed all but the semiconductor's middle in r²SCAN (PAW, 480 eV). A barrier joins r²SCAN's Fermi level to the bulk's HSE06 band edges through the electrostatic potential in that middle. It and the interface energy are means of the cell's two interfaces. The interface energy is against the bulk semiconductor and the strained contact, whose strain energy is the learned potential's, at the chemical potentials given, which are in the middle of any range that is left free, and against the pure element for any added atoms. That with no reservoir has each cell at the potentials that favour it least, of those that the two crystals allow. A relaxation has settled once its forces are under 0.12 eV/Å and the next step promises under 0.03 eV, or once they are under 0.35 eV/Å and two steps have gained under 0.03 eV.", "check_against_measurements": {"summary": "This method failed its comparison with measurements on such contacts. Against published electron barriers of 28 contacts on ZnO and β-Ga₂O₃, it was 0.57 eV off (root mean square), and 0.28 eV too low on average. The difference between two contacts was 0.75 eV off, which is worse than the 0.25 eV of predicting none, as it makes barriers vary with the metal far more than measured ones do. Compounds and interface energies are unchecked. That comparison came before the search was made to favour stoichiometric faces, and a rerun of most of its cases was still worse than predicting none. The calculated gaps of ZnO and β-Ga₂O₃ are only 2.50 and 4.19 eV, against a measured 3.35 (as quoted in Allen's thesis, University of Canterbury, 2008) and 4.88 (as quoted by Mock et al., Physical Review B 96, 245205, 2017), so hole barriers are probably too low. So these values are this method's, and aren't known to be a real contact's.", "properties": {}}, "notes": ["every interface is clean and at 0 K; the search lets the outer 3 to 4 Å of each crystal mix, which for a reactive metal can take up most or all of the contact, as that may be only 11 Å thick", "the search is short and can miss the lowest arrangement, and the barriers have no image lowering or band bending", "the k-mesh is shifted to leave out the zone's centre, so states at a band's very edge aren't sampled; a negative barrier means that the Fermi level lies in the band, and its size is rough", "in choosing the cells, any more or less O than a stoichiometric face has was priced at whichever end of the semiconductor's range of chemical potentials favours it least"], "caution": "Some of these results are doubtful; see the notes after them.", "electron_barrier_eV": 0.72, "hole_barrier_eV": 3.46, "hse06_band_gap_eV": 4.19, "interface_energy_J_per_m2": 1.39, "interface_energy_with_no_reservoir_J_per_m2": 1.66, "values_are": "means over the cells", "cells_without_a_result": 0, "barrier_standard_error_eV": 0.28, "barrier_standard_error_is": "from these cells' scatter", "chemical_potentials_against_the_elements_eV": {"Ga": -2.61, "O": -1.74, "Rh": -0.66, "Sn": -0.33}, "cells": [{"contact_face": "(110)", "contact_strains_percent": [1.6, 0.2], "area_angstrom2": 52.9, "formula": "Ga48O72Rh8Sn21", "electron_barrier_eV": 0.44, "hole_barrier_eV": 3.74, "interface_energy_J_per_m2": 1.48, "rough_electron_barriers_at_the_semiconductors_upper_and_lower_faces_from_the_field_in_its_middle_eV": [0.1, 0.78], "k_mesh": [6, 4, 1], "largest_force_eV_per_angstrom": 0.144, "relaxation_settled": true, "thickest_mixed_layer_angstrom": 0.0, "contact_atoms": 29, "contact_atoms_over_3.6_angstrom_from_the_semiconductors": 24, "structure_from_the_learned_potential": {"lattice_angstrom": [[0.0, 5.808, 0.0], [-9.115, 0.0, 0.0], [3.083, 1.459, 37.973]], "species": ["Sn", "Sn", "Sn", "Sn", "Sn", "Sn", "O", "O", "O", "O", "O", "O", "Ga", "Ga", "Ga", "Ga", "Ga", "Ga", "O", "O", "O", "O", "O", "O", "Ga", "Ga", "Ga", "Ga", "Ga", "Ga", "O", "O", "O", "O", "O", "O", "O", "O", "O", "O", "O", "O", "Ga", "Ga", "Ga", "Ga", "Ga", "Ga", "O", "O", "O", "O", "O", "O", "Ga", "Ga", "Ga", "Ga", "Ga", "Ga", "O", "O", "O", "O", "O", "O", "O", "O", "O", "O", "O", "O", "Ga", "Ga", "Ga", "Ga", "Ga", "Ga", "O", "O", "O", "O", "O", "O", "Ga", "Ga", "Ga", "Ga", "Ga", "Ga", "O", "O", "O", "O", "O", "O", "O", "O", "O", "O", "O", "O", "Ga", "Ga", "Ga", "Ga", "Ga", "Ga", "O", "O", "O", "O", "O", "O", "Ga", "Ga", "Ga", "Ga", "Ga", "Ga", "O", "O", "O", "O", "O", "O", "Sn", "Sn", "Sn", "Sn", "Sn", "Rh", "Rh", "Rh", "Rh", "Sn", "Sn", "Sn", "Sn", "Sn", "Sn", "Sn", "Sn", "Sn", "Sn", "Rh", "Rh", "Rh", "Rh"], "cartesian_positions_angstrom": [[-3.074, 2.934, -15.647], [-7.631, 5.84, -15.651], [-1.495, 5.848, -14.216], [-4.661, 5.847, -14.209], [-6.057, 2.941, -14.258], [-0.099, 2.941, -14.259], [-4.549, 1.683, -11.006], [-1.526, 1.683, -11.006], [-7.594, 1.686, -11.0], [-4.55, 4.209, -10.984], [-1.527, 4.209, -10.985], [-7.596, 4.208, -10.978], [-6.076, 2.944, -10.721], [-0.001, 2.944, -10.721], [-3.039, 2.943, -10.699], [-4.555, 0.047, -10.08], [-1.519, 0.047, -10.08], [-7.594, 0.048, -10.084], [0.001, 0.061, -9.036], [-6.075, 0.06, -9.037], [-3.037, 0.06, -9.033], [-6.073, 2.914, -8.831], [-0.002, 2.914, -8.831], [-3.038, 2.913, -8.819], [-7.595, 2.947, -7.802], [-1.516, 2.948, -7.791], [-4.559, 2.948, -7.791], [-9.113, 5.766, -7.062], [-6.078, 5.766, -7.062], [-3.038, 5.766, -7.059], [-7.595, 4.566, -6.971], [-1.517, 4.568, -6.966], [-4.558, 4.568, -6.966], [-7.595, 1.346, -6.879], [-1.517, 1.344, -6.875], [-4.558, 1.344, -6.875], [-3.038, 0.159, -5.052], [0.002, 0.158, -5.053], [-6.078, 0.158, -5.053], [-3.038, 2.77, -4.931], [0.0, 2.77, -4.931], [-6.076, 2.77, -4.931], [-1.519, 1.561, -4.864], [-7.596, 1.561, -4.864], [-4.557, 1.561, -4.864], [-3.038, 4.38, -4.054], [0.0, 4.38, -4.054], [-6.076, 4.38, -4.054], [-1.519, 4.423, -3.02], [-7.596, 4.423, -3.02], [-4.557, 4.423, -3.02], [-1.519, 1.426, -2.931], [-7.596, 1.426, -2.931], [-4.557, 1.426, -2.931], [0.0, 1.469, -1.897], [-6.076, 1.469, -1.897], [-3.038, 1.469, -1.897], [-1.519, 4.288, -1.087], [-7.596, 4.288, -1.087], [-4.557, 4.288, -1.087], [0.0, 3.079, -1.02], [-6.076, 3.079, -1.02], [-3.038, 3.079, -1.02], [0.0, 5.69, -0.913], [-6.076, 5.69, -0.913], [-3.038, 5.69, -0.913], [-1.519, 4.504, 0.913], [-7.596, 4.504, 0.913], [-4.557, 4.504, 0.913], [-1.519, 1.308, 1.02], [-7.596, 1.308, 1.02], [-4.557, 1.308, 1.02], [0.0, 0.099, 1.087], [-6.076, 0.099, 1.087], [-3.038, 0.099, 1.087], [-1.519, 2.918, 1.897], [-7.596, 2.918, 1.897], [-4.557, 2.918, 1.897], [0.0, 2.961, 2.931], [-6.076, 2.961, 2.931], [-3.038, 2.961, 2.931], [0.0, 5.772, 3.02], [-6.076, 5.772, 3.02], [-3.038, 5.772, 3.02], [-7.596, 0.006, 4.054], [-4.557, 0.006, 4.054], [-1.519, 0.006, 4.054], [0.0, 2.826, 4.864], [-6.076, 2.826, 4.864], [-3.038, 2.826, 4.864], [-7.596, 1.616, 4.931], [-4.557, 1.616, 4.931], [-1.519, 1.616, 4.931], [-7.597, 4.23, 5.068], [-4.557, 4.232, 5.073], [-1.517, 4.23, 5.068], [-6.081, 3.045, 6.897], [-3.033, 3.045, 6.898], [-0.0, 3.041, 6.903], [-6.08, 5.628, 6.999], [-3.036, 5.628, 7.0], [-0.001, 5.619, 7.002], [-1.524, 4.426, 7.051], [-7.593, 4.427, 7.051], [-4.558, 4.432, 7.062], [-6.078, 1.444, 7.806], [-3.033, 1.444, 7.808], [-9.114, 1.437, 7.803], [-4.556, 1.487, 8.841], [-7.601, 1.459, 8.859], [-1.511, 1.459, 8.862], [-4.558, 4.35, 9.054], [-1.529, 4.326, 9.054], [-7.588, 4.325, 9.052], [-0.001, 4.288, 10.047], [-6.069, 4.377, 10.101], [-3.047, 4.377, 10.103], [-4.557, 1.484, 10.719], [-7.543, 1.488, 10.733], [-1.572, 1.488, 10.736], [-6.071, 0.213, 11.008], [-3.042, 0.213, 11.01], [-0.002, 2.662, 11.022], [-3.054, 2.74, 11.023], [-6.064, 2.74, 11.021], [-9.112, 0.099, 11.094], [-9.069, 5.239, 13.3], [-6.118, 4.441, 14.588], [-2.96, 4.437, 14.588], [-1.667, 1.628, 14.661], [-7.416, 1.64, 14.672], [-6.827, 0.04, 16.932], [-2.264, 2.951, 17.029], [-6.825, 2.955, 17.038], [-2.269, 0.041, 16.938], [-4.543, 1.5, 16.056], [-9.104, 4.324, 16.255], [-9.104, 1.454, 17.669], [-4.546, 4.405, 17.649], [-6.023, 1.475, 19.181], [-1.479, 4.411, 19.204], [-7.619, 4.413, 19.208], [-3.071, 1.477, 19.184], [-4.546, 4.394, 20.743], [-9.104, 1.493, 20.757], [-6.82, 2.941, 21.372], [-2.266, 0.043, 21.376], [-6.826, 0.044, 21.375], [-2.272, 2.94, 21.375]]}, "structure_relaxed_in_r2scan": {"lattice_angstrom": [[0.0, 5.808, 0.0], [-9.115, 0.0, 0.0], [3.041, 1.379, 37.744]], "species": ["Sn", "Sn", "Sn", "Sn", "Sn", "Sn", "O", "O", "O", "O", "O", "O", "Ga", "Ga", "Ga", "Ga", "Ga", "Ga", "O", "O", "O", "O", "O", "O", "Ga", "Ga", "Ga", "Ga", "Ga", "Ga", "O", "O", "O", "O", "O", "O", "O", "O", "O", "O", "O", "O", "Ga", "Ga", "Ga", "Ga", "Ga", "Ga", "O", "O", "O", "O", "O", "O", "Ga", "Ga", "Ga", "Ga", "Ga", "Ga", "O", "O", "O", "O", "O", "O", "O", "O", "O", "O", "O", "O", "Ga", "Ga", "Ga", "Ga", "Ga", "Ga", "O", "O", "O", "O", "O", "O", "Ga", "Ga", "Ga", "Ga", "Ga", "Ga", "O", "O", "O", "O", "O", "O", "O", "O", "O", "O", "O", "O", "Ga", "Ga", "Ga", "Ga", "Ga", "Ga", "O", "O", "O", "O", "O", "O", "Ga", "Ga", "Ga", "Ga", "Ga", "Ga", "O", "O", "O", "O", "O", "O", "Sn", "Sn", "Sn", "Sn", "Sn", "Rh", "Rh", "Rh", "Rh", "Sn", "Sn", "Sn", "Sn", "Sn", "Sn", "Sn", "Sn", "Sn", "Sn", "Rh", "Rh", "Rh", "Rh"], "cartesian_positions_angstrom": [[-3.072, 2.913, -15.676], [-7.623, 6.002, -15.776], [-1.56, 6.072, -14.188], [-4.536, 6.094, -14.177], [-6.102, 2.829, -14.083], [-0.035, 2.844, -14.094], [-4.54, 1.673, -10.947], [-1.538, 1.674, -10.946], [-7.599, 1.669, -10.967], [-4.545, 4.202, -10.951], [-1.535, 4.202, -10.949], [-7.598, 4.2, -10.956], [-6.075, 2.931, -10.746], [-0.005, 2.932, -10.744], [-3.04, 2.935, -10.685], [-4.555, 0.034, -10.057], [-1.524, 0.035, -10.057], [-7.598, 0.034, -10.072], [-0.0, 0.049, -9.009], [-6.079, 0.049, -9.01], [-3.04, 0.047, -8.995], [-6.074, 2.914, -8.836], [-0.005, 2.915, -8.834], [-3.04, 2.917, -8.797], [-7.597, 2.946, -7.818], [-1.511, 2.946, -7.793], [-4.568, 2.946, -7.793], [-9.113, 5.761, -7.056], [-6.08, 5.761, -7.056], [-3.039, 5.756, -7.05], [-7.596, 4.557, -6.954], [-1.516, 4.561, -6.94], [-4.563, 4.561, -6.941], [-7.596, 1.344, -6.869], [-1.516, 1.34, -6.861], [-4.562, 1.34, -6.861], [-3.039, 0.164, -5.033], [0.003, 0.164, -5.033], [-6.08, 0.164, -5.033], [-3.038, 2.77, -4.931], [0.0, 2.77, -4.931], [-6.076, 2.77, -4.931], [-1.519, 1.561, -4.864], [-7.596, 1.561, -4.864], [-4.557, 1.561, -4.864], [-3.038, 4.38, -4.054], [0.0, 4.38, -4.054], [-6.076, 4.38, -4.054], [-1.519, 4.423, -3.02], [-7.596, 4.423, -3.02], [-4.557, 4.423, -3.02], [-1.519, 1.426, -2.931], [-7.596, 1.426, -2.931], [-4.557, 1.426, -2.931], [0.0, 1.469, -1.897], [-6.076, 1.469, -1.897], [-3.038, 1.469, -1.897], [-1.519, 4.288, -1.087], [-7.596, 4.288, -1.087], [-4.557, 4.288, -1.087], [0.0, 3.079, -1.02], [-6.076, 3.079, -1.02], [-3.038, 3.079, -1.02], [0.0, 5.69, -0.913], [-6.076, 5.69, -0.913], [-3.038, 5.69, -0.913], [-1.519, 4.504, 0.913], [-7.596, 4.504, 0.913], [-4.557, 4.504, 0.913], [-1.519, 1.308, 1.02], [-7.596, 1.308, 1.02], [-4.557, 1.308, 1.02], [0.0, 0.099, 1.087], [-6.076, 0.099, 1.087], [-3.038, 0.099, 1.087], [-1.519, 2.918, 1.897], [-7.596, 2.918, 1.897], [-4.557, 2.918, 1.897], [0.0, 2.961, 2.931], [-6.076, 2.961, 2.931], [-3.038, 2.961, 2.931], [0.0, 5.772, 3.02], [-6.076, 5.772, 3.02], [-3.038, 5.772, 3.02], [-7.596, 0.006, 4.054], [-4.557, 0.006, 4.054], [-1.519, 0.006, 4.054], [0.0, 2.826, 4.864], [-6.076, 2.826, 4.864], [-3.038, 2.826, 4.864], [-7.596, 1.616, 4.931], [-4.557, 1.616, 4.931], [-1.519, 1.616, 4.931], [-7.597, 4.224, 5.045], [-4.557, 4.225, 5.047], [-1.517, 4.224, 5.045], [-6.079, 3.047, 6.873], [-3.034, 3.047, 6.874], [-0.0, 3.044, 6.877], [-6.078, 5.635, 6.962], [-3.035, 5.636, 6.962], [0.0, 5.631, 6.968], [-1.521, 4.433, 7.055], [-7.593, 4.433, 7.054], [-4.556, 4.437, 7.06], [-6.079, 1.444, 7.806], [-3.032, 1.444, 7.809], [-9.116, 1.44, 7.811], [-4.557, 1.484, 8.824], [-7.597, 1.47, 8.84], [-1.515, 1.469, 8.845], [-4.556, 4.348, 9.02], [-1.525, 4.334, 9.02], [-7.59, 4.334, 9.019], [-0.001, 4.325, 10.047], [-6.07, 4.368, 10.081], [-3.043, 4.366, 10.085], [-4.555, 1.472, 10.72], [-7.567, 1.482, 10.738], [-1.545, 1.473, 10.747], [-6.069, 0.208, 10.958], [-3.044, 0.205, 10.961], [0.002, 2.696, 10.979], [-3.048, 2.727, 10.976], [-6.064, 2.731, 10.975], [-9.113, 0.156, 10.996], [-8.747, 5.169, 13.428], [-6.033, 4.441, 14.617], [-2.946, 4.414, 14.561], [-1.695, 1.52, 14.544], [-7.335, 1.702, 14.542], [-6.852, 0.038, 16.829], [-2.307, 2.906, 16.906], [-6.897, 2.938, 16.999], [-2.28, 0.003, 16.888], [-4.563, 1.493, 15.875], [-9.146, 4.241, 16.161], [-9.141, 1.427, 17.554], [-4.575, 4.359, 17.545], [-6.027, 1.413, 19.052], [-1.494, 4.431, 19.101], [-7.675, 4.475, 19.102], [-3.117, 1.408, 19.07], [-4.578, 4.445, 20.572], [-9.143, 1.418, 20.577], [-6.845, 2.916, 21.141], [-2.31, 0.017, 21.6], [-6.867, -0.001, 21.543], [-2.309, 2.931, 21.144]]}}, {"contact_face": "(100)", "contact_strains_percent": [1.6, -5.5], "area_angstrom2": 35.3, "formula": "Ga32O48Rh8Sn20", "electron_barrier_eV": 1.01, "hole_barrier_eV": 3.18, "interface_energy_J_per_m2": 1.3, "k_mesh": [6, 4, 1], "largest_force_eV_per_angstrom": 0.078, "relaxation_settled": true, "thickest_mixed_layer_angstrom": 0.0, "contact_atoms": 28, "contact_atoms_over_3.6_angstrom_from_the_semiconductors": 24, "structure_from_the_learned_potential": {"lattice_angstrom": [[0.0, 5.808, 0.0], [-6.077, 0.0, 0.0], [1.57, -1.537, 41.999]], "species": ["Sn", "Sn", "Rh", "Rh", "Sn", "Sn", "Sn", "Sn", "O", "O", "O", "O", "Ga", "Ga", "Ga", "Ga", "O", "O", "O", "O", "Ga", "Ga", "Ga", "Ga", "O", "O", "O", "O", "O", "O", "O", "O", "Ga", "Ga", "Ga", "Ga", "O", "O", "O", "O", "Ga", "Ga", "Ga", "Ga", "O", "O", "O", "O", "O", "O", "O", "O", "Ga", "Ga", "Ga", "Ga", "O", "O", "O", "O", "Ga", "Ga", "Ga", "Ga", "O", "O", "O", "O", "O", "O", "O", "O", "Ga", "Ga", "Ga", "Ga", "O", "O", "O", "O", "Ga", "Ga", "Ga", "Ga", "O", "O", "O", "O", "Sn", "Sn", "Sn", "Sn", "Rh", "Rh", "Sn", "Sn", "Sn", "Sn", "Rh", "Rh", "Sn", "Sn", "Sn", "Sn", "Rh", "Rh", "Sn", "Sn"], "cartesian_positions_angstrom": [[-3.862, 2.945, -17.152], [-5.752, 0.041, -17.14], [-1.764, 4.396, -16.176], [-1.768, 1.492, -16.174], [-3.706, 0.039, -14.949], [-5.894, 2.942, -14.941], [-2.925, 2.946, -13.971], [-0.576, 0.037, -13.904], [-4.566, 1.678, -11.009], [-1.508, 1.678, -11.006], [-4.567, 4.21, -10.986], [-1.511, 4.21, -10.982], [-3.042, 2.942, -10.739], [-6.073, 2.943, -10.704], [-4.558, 0.046, -10.081], [-1.514, 0.046, -10.074], [-3.038, 0.06, -9.039], [-6.073, 0.06, -9.03], [-3.039, 2.913, -8.844], [-6.076, 2.912, -8.825], [-1.524, 2.946, -7.799], [-4.552, 2.946, -7.798], [-3.039, 5.767, -7.06], [-6.076, 5.764, -7.058], [-1.52, 4.568, -6.975], [-4.554, 4.567, -6.972], [-1.52, 1.344, -6.88], [-4.556, 1.344, -6.879], [-3.037, 0.157, -5.055], [0.0, 0.157, -5.057], [-3.038, 2.77, -4.931], [0.0, 2.77, -4.931], [-1.519, 1.561, -4.864], [-4.557, 1.561, -4.864], [-3.038, 4.38, -4.054], [0.0, 4.38, -4.054], [-1.519, 4.423, -3.02], [-4.557, 4.423, -3.02], [-1.519, 1.426, -2.931], [-4.557, 1.426, -2.931], [0.0, 1.469, -1.897], [-3.038, 1.469, -1.897], [-1.519, 4.288, -1.087], [-4.557, 4.288, -1.087], [0.0, 3.079, -1.02], [-3.038, 3.079, -1.02], [0.0, 5.69, -0.913], [-3.038, 5.69, -0.913], [-1.519, 4.504, 0.913], [-4.557, 4.504, 0.913], [-1.519, 1.308, 1.02], [-4.557, 1.308, 1.02], [0.0, 0.099, 1.087], [-3.038, 0.099, 1.087], [-1.519, 2.918, 1.897], [-4.557, 2.918, 1.897], [0.0, 2.961, 2.931], [-3.038, 2.961, 2.931], [0.0, 5.772, 3.02], [-3.038, 5.772, 3.02], [-4.557, 0.006, 4.054], [-1.519, 0.006, 4.054], [0.0, 2.826, 4.864], [-3.038, 2.826, 4.864], [-4.557, 1.616, 4.931], [-1.519, 1.616, 4.931], [-4.557, 4.229, 5.056], [-1.519, 4.23, 5.058], [-6.075, 3.042, 6.88], [-3.04, 3.042, 6.881], [-6.076, 5.627, 6.976], [-3.042, 5.626, 6.978], [-1.521, 4.43, 7.058], [-4.56, 4.427, 7.06], [-6.071, 1.44, 7.8], [-3.042, 1.44, 7.8], [-1.518, 1.471, 8.827], [-4.557, 1.471, 8.844], [-1.519, 4.324, 9.031], [-4.56, 4.324, 9.04], [-3.036, 4.341, 10.075], [-0.004, 4.341, 10.083], [-1.516, 1.445, 10.707], [-4.562, 1.444, 10.738], [-3.028, 0.176, 10.984], [-0.009, 0.176, 10.986], [-3.032, 2.708, 11.007], [-0.011, 2.708, 11.01], [-2.051, 4.322, 13.899], [-4.393, 1.419, 13.969], [-1.284, 1.418, 14.94], [-5.18, 4.32, 14.943], [-3.236, 5.772, 16.165], [-3.237, 2.87, 16.166], [-1.149, 4.318, 17.137], [-5.326, 1.413, 17.15], [-2.24, 1.413, 18.274], [-4.236, 4.318, 18.275], [-0.199, 2.863, 19.394], [-0.201, 5.766, 19.395], [-2.261, 4.312, 20.437], [-4.217, 1.409, 20.439], [-5.301, 4.312, 21.558], [-1.177, 1.408, 21.558], [-3.237, 5.762, 22.602], [-3.238, 2.861, 22.602], [-5.277, 1.406, 23.718], [-1.197, 4.31, 23.719]]}, "structure_relaxed_in_r2scan": {"lattice_angstrom": [[0.0, 5.808, 0.0], [-6.077, 0.0, 0.0], [1.589, -1.532, 41.861]], "species": ["Sn", "Sn", "Rh", "Rh", "Sn", "Sn", "Sn", "Sn", "O", "O", "O", "O", "Ga", "Ga", "Ga", "Ga", "O", "O", "O", "O", "Ga", "Ga", "Ga", "Ga", "O", "O", "O", "O", "O", "O", "O", "O", "Ga", "Ga", "Ga", "Ga", "O", "O", "O", "O", "Ga", "Ga", "Ga", "Ga", "O", "O", "O", "O", "O", "O", "O", "O", "Ga", "Ga", "Ga", "Ga", "O", "O", "O", "O", "Ga", "Ga", "Ga", "Ga", "O", "O", "O", "O", "O", "O", "O", "O", "Ga", "Ga", "Ga", "Ga", "O", "O", "O", "O", "Ga", "Ga", "Ga", "Ga", "O", "O", "O", "O", "Sn", "Sn", "Sn", "Sn", "Rh", "Rh", "Sn", "Sn", "Sn", "Sn", "Rh", "Rh", "Sn", "Sn", "Sn", "Sn", "Rh", "Rh", "Sn", "Sn"], "cartesian_positions_angstrom": [[-3.907, 2.946, -17.071], [-5.82, 0.044, -17.078], [-1.812, 4.388, -16.087], [-1.812, 1.506, -16.082], [-3.757, 0.042, -14.926], [-5.88, 2.947, -14.918], [-2.936, 2.95, -13.89], [-0.556, 0.042, -13.931], [-4.569, 1.675, -10.972], [-1.494, 1.672, -10.974], [-4.569, 4.209, -10.95], [-1.494, 4.211, -10.952], [-3.036, 2.94, -10.788], [-6.066, 2.94, -10.705], [-4.557, 0.044, -10.071], [-1.509, 0.043, -10.061], [-3.035, 0.058, -9.016], [-6.069, 0.058, -9.001], [-3.033, 2.916, -8.858], [-6.073, 2.915, -8.814], [-1.527, 2.947, -7.814], [-4.541, 2.947, -7.815], [-3.035, 5.766, -7.06], [-6.072, 5.759, -7.057], [-1.52, 4.561, -6.954], [-4.549, 4.56, -6.953], [-1.521, 1.346, -6.867], [-4.55, 1.346, -6.867], [-3.037, 0.164, -5.034], [0.002, 0.163, -5.039], [-3.038, 2.77, -4.931], [0.0, 2.77, -4.931], [-1.519, 1.561, -4.864], [-4.557, 1.561, -4.864], [-3.038, 4.38, -4.054], [0.0, 4.38, -4.054], [-1.519, 4.423, -3.02], [-4.557, 4.423, -3.02], [-1.519, 1.426, -2.931], [-4.557, 1.426, -2.931], [0.0, 1.469, -1.897], [-3.038, 1.469, -1.897], [-1.519, 4.288, -1.087], [-4.557, 4.288, -1.087], [0.0, 3.079, -1.02], [-3.038, 3.079, -1.02], [0.0, 5.69, -0.913], [-3.038, 5.69, -0.913], [-1.519, 4.504, 0.913], [-4.557, 4.504, 0.913], [-1.519, 1.308, 1.02], [-4.557, 1.308, 1.02], [0.0, 0.099, 1.087], [-3.038, 0.099, 1.087], [-1.519, 2.918, 1.897], [-4.557, 2.918, 1.897], [0.0, 2.961, 2.931], [-3.038, 2.961, 2.931], [0.0, 5.772, 3.02], [-3.038, 5.772, 3.02], [-4.557, 0.006, 4.054], [-1.519, 0.006, 4.054], [0.0, 2.826, 4.864], [-3.038, 2.826, 4.864], [-4.557, 1.616, 4.931], [-1.519, 1.616, 4.931], [-4.555, 4.223, 5.036], [-1.517, 4.224, 5.04], [-6.069, 3.041, 6.868], [-3.039, 3.041, 6.868], [-6.068, 5.634, 6.956], [-3.037, 5.633, 6.957], [-1.514, 4.435, 7.06], [-4.553, 4.429, 7.063], [-6.059, 1.439, 7.816], [-3.044, 1.439, 7.815], [-1.514, 1.472, 8.817], [-4.551, 1.471, 8.858], [-1.51, 4.327, 9.006], [-4.552, 4.328, 9.02], [-3.026, 4.342, 10.066], [0.003, 4.342, 10.076], [-1.506, 1.446, 10.708], [-4.552, 1.446, 10.786], [-3.012, 0.176, 10.954], [-0.008, 0.177, 10.954], [-3.012, 2.712, 10.977], [-0.007, 2.709, 10.976], [-2.018, 4.319, 13.966], [-4.407, 1.415, 13.929], [-1.264, 1.416, 14.96], [-5.216, 4.32, 14.969], [-3.268, 5.781, 16.125], [-3.268, 2.858, 16.125], [-1.199, 4.319, 17.12], [-5.359, 1.416, 17.113], [-2.296, 1.416, 18.293], [-4.222, 4.32, 18.28], [-0.22, 2.87, 19.324], [-0.22, 5.769, 19.322], [-2.277, 4.319, 20.398], [-4.238, 1.415, 20.395], [-5.315, 4.319, 21.508], [-1.198, 1.414, 21.512], [-3.256, 5.768, 22.582], [-3.256, 2.869, 22.582], [-5.331, 1.414, 23.61], [-1.181, 4.319, 23.626]]}}], "notes_on_the_results": {"notes": ["at electron barriers under 0.31 eV the Fermi level is inside r²SCAN's own conduction band, whose electrons may hold the barrier up", "the search could add or remove atoms at the chemical potentials given, as if from a reservoir, and the interface energy includes what that gained; had the two crystals been their only source, with pure elements left over, the same cells would give 1.66 J/m², or less if those elements reacted in turn", "the valence edge is the highest level on the k-mesh, without spin–orbit coupling, so the gap and the hole barrier may be a little over this method's converged values"]}, "run_times": ["structure search with the learned potential PET-MAD, 2 runs (108 to 149 atoms): 540 to 915 s each on 16 vCPUs (AMD EPYC).", "r²SCAN relaxation, 2 runs (108 to 149 atoms): 133 to 386 s each on 16 vCPUs (Intel Xeon).", "r²SCAN single point (149 atoms): 1,813 s on 16 vCPUs (Intel Xeon).", "r²SCAN single point (108 atoms): 115 s on 16 vCPUs (AMD EPYC)."]}